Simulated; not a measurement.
{"formula": "Fe2SiO4", "space_group": "Pmc2_1", "property": "relaxed structure and ground state", "method": {"name": "RPBE", "program": "dft", "in_general": "The crystal is relaxed with density functional theory in a plane-wave PAW code, using RPBE, a GGA functional, with spin. DFT starts from a learned potential's guess (PET-MAD or PET-OMat) where that lies near the starting structure, and from the starting structure too where the guess goes far. A few collinear magnetic orders are tried wherever a moment survives, and the relaxation keeps the starting symmetry unless such an order lowers it. All this is at 0 K, for perfectly ordered crystals, without zero-point energy, spin–orbit coupling, a Hubbard U or long-range dispersion forces."}, "structure": {"cell": {"a": 6.017, "b": 4.975, "c": 10.682}, "sites": [["Fe", "2a", 0, 0.2244, 0], ["Fe", "2b", 0.5, 0.2752, 0.4429], ["Fe", "4c", 0.2211, 0.2399, 0.7163], ["Si", "2a", 0, 0.3305, 0.3193], ["Si", "2b", 0.5, 0.1773, 0.1291], ["O", "2a", 0, 0.0018, 0.3237], ["O", "2a", 0, 0.4412, 0.1708], ["O", "2b", 0.5, 0.0405, 0.2719], ["O", "2b", 0.5, 0.4926, 0.6267], ["O", "4c", 0.2182, 0.4783, 0.3846], ["O", "4c", 0.2817, 0.0285, 0.0599]], "relaxed_in": "RPBE", "starting_structure": "a measured one from the Crystallography Open Database", "before_relaxation": {"space_group": "Pnma", "cell": {"a": 10.471, "b": 6.086, "c": 4.818}, "sites": [["Fe", "4a", 0, 0, 0], ["Fe", "4c", 0.22, 0.25, 0.4853], ["Si", "4c", 0.4025, 0.25, 0.9292], ["O", "4c", 0.0471, 0.25, 0.7076], ["O", "4c", 0.4072, 0.25, 0.2687], ["O", "8d", 0.1637, 0.5383, 0.2884]]}}, "values": {"volume_Å3_per_atom": 11.42, "density_g_per_cm3": 4.23, "formation_energy_eV_per_atom": -1.536, "band_gap_eV": 0.13, "least_direct_gap_eV": 0.17, "magnetic_order": "antiferromagnetic", "net_spin_moment_μB_per_formula_unit": 0.0, "largest_atomic_spin_moment_μB": 3.37}, "measured": ["Measured at 293 K, in space group Pnma: a = 10.471 Å, b = 6.086 Å and c = 4.818 Å (Smyth, American Mineralogist 60, 1092, 1975; COD 9000469). The relaxed volume is 4.2% larger. The relaxed crystal is less symmetric than the measured one: its cell's shape differs by strains of up to 2.5%, and its atoms are displaced by up to 0.19 Å."], "notes_on_the_results": {"notes": ["Relaxed Fe₂SiO₄: space group Pmc2_1, 28 atoms in the primitive cell, 11.42 Å³ per atom, 4.23 g/cm³", "The crystal began in space group Pnma with 28 atoms in the primitive cell, and lost some of that symmetry.", "Neighbours: Fe1 has 6 O at 2.06 to 2.33 Å [FeO₆ octahedron, uneven bonds, angles 69 to 111°]. Fe2 has 6 O at 2.07 to 2.36 Å [FeO₆ octahedron, uneven bonds, angles 68 to 110°]. Fe3 has 6 O at 2.13 to 2.31 Å and 1 Fe at 2.66 Å [FeO₆ octahedron, angles 72 to 113°]. Si1 and Si2 have 4 O at 1.64 to 1.68 Å [SiO₄ tetrahedron, angles 103 to 116°]. O1, O2, O3, O4, O5 and O6 have 1 Si at 1.64 to 1.68 Å and 3 Fe at 2.06 to 2.36 Å. The shortest Fe–Si distance is 2.75 Å and Si–Si 3.71 Å.", "Formation energy: −1.536 eV per atom, from ferromagnetic bcc Fe (space group Im-3m), Si (space group Fd-3m) and O₂ molecules.", "Magnetism: antiferromagnetic, with no net moment. Spins are parallel out to 3.37 Å, and opposed in all of the Fe1–Fe3 pairs at 3.53 Å and in all at 3.77 Å. The spins form alternating (010) layers, 2.5 Å apart. The moments within atomic spheres, whose radii are about 0.4 of each atom's shortest bond and so grow with it, are Fe3 ±3.35, Fe1 ±3.36, Fe2 ±3.37, O2 ±0.05, O3 ±0.03, O1 ±0.11, O4 ±0.09 μB.", "This is the lowest state found from 38 collinear starts. On the structure to which parallel spins first relaxed, rougher runs with fewer k-points give the states these energies in meV per Fe, by the share of Fe–Fe pairs that are opposed: this order (none at 3.06 Å, none at 3.39 Å, all at 3.66 Å, none at 5.89 Å and all at 5.90 Å), −25; none at 3.06 Å, half at 3.39 Å, half at 3.66 Å, half at 5.89 Å and none at 5.90 Å, −19.0; none at 3.06 Å, half at 3.39 Å, half at 3.66 Å, half at 5.89 Å and all at 5.90 Å, −19.0; none at 3.06 Å, 1/4 at 3.39 Å, 3/4 at 3.66 Å, 1/4 at 5.89 Å and all at 5.90 Å, −16.3; all at 3.06 Å, half at 3.39 Å, half at 3.66 Å, half at 5.89 Å and none at 5.90 Å, −5.6; parallel, 0. With each relaxed and with the full k-points, this state lies 26 meV per Fe below parallel spins. The list leaves out further states, from −15.3 up.", "Parallel spins gain 14.2 meV per Fe by a distortion that changes the crystal's symmetry, to which an opposed order led, and the comparison allows for that.", "Band gap (RPBE): 0.13 eV, indirect, from the zone-boundary point k = (0, 0.5, 0) to the zone-boundary point k = (0.5, 0.5, 0). The least direct gap is 0.17 eV, at the zone-boundary point k = (0.5, 0.5, 0). Here k is in the reciprocal axes of the conventional cell."]}, "run_times": {"this_calculation": ["The learned potential PET-OMat, first guess at the structure, which DFT may not use (28 atoms): 15 s on 4 vCPUs (AMD EPYC).", "RPBE single point, 10 runs (28 atoms): from 9 s (60 k-points, light settings) to 2.1 min (60 k-points, spin-polarised, light settings) on 4 vCPUs (AMD EPYC), summing to 11 min.", "RPBE single point, 41 runs (spin-polarised): from 12 s (28 atoms, 60 k-points, light settings) to 3.0 min (28 atoms, 280 k-points) on 16 vCPUs, summing to 31 min.", "RPBE relaxation, 6 runs (28 atoms, spin-polarised): from 87 s (120 k-points, 7 steps) to 5.3 min (120 k-points, 9 steps) on 16 vCPUs (AMD EPYC), summing to 18 min.", "RPBE single point with band energies, 2 runs (28 atoms, 120 k-points, spin-polarised): 92 s (bands at 39 k-points) and 1.8 min (bands at 146 k-points) on 16 vCPUs (AMD EPYC).", "Together these used 15 vCPU-hours."]}}